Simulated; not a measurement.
{"formula": "MnNiPd3", "space_group": "Cmcm", "property": "electric field gradients and quadrupole couplings", "method": {"name": "r²SCAN", "program": "our DFT code", "known_error": "In our tests on 74 crystals, none a known magnet or with a U, 83 quadrupole couplings lay typically 10% from the measured ones, but small ones can be far off, and in four salts with nearly degenerate d orbitals Fe's Mössbauer splittings were mostly 1.6 to 3 times too large."}, "notes": ["The gradients are for atoms at rest. Vzz is the tensor's principal value of largest size. A coupling is the size of eQVzz/h, for the isotope's tabulated quadrupole moment Q (Stone, IAEA, INDC(NDS)-0833, 2021). A site's number counts its element's sites in the structure's order.", "The gradient at Ni is less sure than the known error says. In our repeats of gradients over 0.3 × 10²¹ V/m² that passed our other checks, our DFT code's and VASP's sizes differed by over a quarter at 17 of 48 sites of Ni and 12 of 44 of Ir, against 4% of all others.", "The gradients are those of the magnetic state, whose order, uneven filling of the orbitals or slight distortion can give a site a gradient or an asymmetry that the structure's symmetry forbids. Where it makes a site's atoms differ, the largest is given. An NQR line leaves out the hyperfine field of that order, which would split it.", "The remaining notes are on the crystal's structure and ground state.", "r²SCAN can give a metal moments that are too large, or that the real one lacks, and can choose the wrong order."], "caution": "Some of these results are doubtful; see the notes after them.", "values": {"sites": {"Mn": {"Vzz_1e21_V_per_m2": -1.01, "asymmetry": 0.42, "Vzz_axis": "along b", "isotope": "55Mn", "quadrupole_coupling_size_MHz": 8.04, "highest_NQR_line_MHz": 2.34}, "Ni": {"Vzz_1e21_V_per_m2": 5.71, "asymmetry": 0.29, "isotope": "61Ni", "quadrupole_coupling_size_MHz": 22.4, "highest_NQR_line_MHz": 11.3}, "Pd1": {"Vzz_1e21_V_per_m2": 1.51, "asymmetry": 0.03, "isotope": "105Pd", "quadrupole_coupling_size_MHz": 24.1, "highest_NQR_line_MHz": 7.24}, "Pd2": {"Vzz_1e21_V_per_m2": 4.79, "asymmetry": 0.0, "isotope": "105Pd", "quadrupole_coupling_size_MHz": 76.4, "highest_NQR_line_MHz": 22.9}, "Pd3": {"Vzz_1e21_V_per_m2": 1.54, "asymmetry": 0.19, "isotope": "105Pd", "quadrupole_coupling_size_MHz": 24.6, "highest_NQR_line_MHz": 7.31}}}, "structure": {"cell": {"a": 3.895, "b": 18.463, "c": 3.895}, "sites": [["Mn", "4c", 0, 0.1513, 0.25], ["Ni", "4c", 0, 0.3484, 0.25], ["Pd", "4c", 0, 0.5545, 0.25], ["Pd", "4c", 0, 0.7501, 0.25], ["Pd", "4c", 0, 0.9445, 0.25]], "relaxed_in": "r²SCAN", "starting_structure": "a calculated one from the Alexandria database"}, "ground_state": {"method": "r²SCAN", "program": "our DFT code", "energy_above_hull_meV_per_atom": 47, "magnetic_order": "antiferromagnetic"}, "notes_on_the_results": {"notes": ["By Löwdin's projections, Mn's d orbitals hold 5.49 electrons, and dxy + dx²−y² − (dxz + dyz)/2 − dz² is −0.01, with z along the axis of Vzz. These counts move charge from anions to cations, so they compare only between sites with like neighbours, and to about 0.03 electron. A positive imbalance makes Vzz more positive, but uneven p orbitals, which aren't counted, often outweigh it.", "The gradient at Pd1, Pd2 and Pd3 is what is left of large parts that cancel. In our repeats of gradients over 0.3 × 10²¹ V/m² that passed our other checks, our DFT code's and VASP's sizes differed by over a quarter at 3 of 36 sites of Pd and 12 of 55 of Pt.", "At Ni, Pd1, Pd2 and Pd3, a coarser mesh of k-points may change the gradient by up to a quarter, or by 0.04 × 10²¹ V/m² where it is small."]}, "run_times": {"this_property": ["Our DFT code, r²SCAN single point with electric field gradients, 2 runs (20 atoms, spin-polarised): 76 s (324 k-points) and 2.4 min (672 k-points) on 16 vCPUs (AMD EPYC).", "Our DFT code, r²SCAN single point (20 atoms, 324 k-points, spin-polarised): 95 s on 16 vCPUs (AMD EPYC).", "Together these used 83 vCPU-minutes."]}}